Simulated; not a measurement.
{"conductor": "RuAl (CsCl type)", "boundary": "Σ7 (321)[-111] symmetric tilt boundary", "disorientation_deg": 38.2, "guest": "Ni in place of Al", "series": ["The resistance that guests add to the Σ7 (321)[-111] symmetric tilt boundary of RuAl (CsCl type)", "The resistance that Ni adds to conductors' grain boundaries"], "method": "Landauer transmission at zero bias between two semi-infinite perfect crystals, from plane-wave PAW DFT in our DFT code, in r²SCAN, PBEsol and LAK (the meta-GGA of Lebeda, Aschebrock and Kümmel), all on one structure. The junction's potential comes from a slab of 122 atoms, with about 15 Å or more of each crystal, k-points that span 38 Å or more, a Gaussian smearing of 0.1 eV and no search for lower electronic states. Each crystal's potential comes from a bulk run of its own. The plane waves fade out smoothly around 480 eV in r²SCAN, 360 eV in PBEsol and 570 eV in LAK. The conductance per area, G, is averaged over the electrons' energies at 300 K, with the atoms at rest, and is summed over 482 inequivalent k-points in r²SCAN, which the program refined. With G₁ and G₂ the perfect crystals' ballistic conductances, the specific resistance is 1/G − (1/G₁ + 1/G₂)/2, a formula that takes the arriving electrons' directions to be randomised. 1 fΩ m² is 10⁻¹⁵ Ω m². Those sizes and methods are of the cell with 3.0 guests per nm². The clean boundary has the same cutoffs, in its own repeat.", "structure_found_by": "The clean boundary is flat, ordered and at 0 K. 764 trials on interatomic potentials, ranked by the learned potential PET-MAD, proposed its forms, at the crystal's own composition. r²SCAN relaxed the best in a periodic bicrystal, whose boundaries are about 12 Å apart, and this is the lowest that ended soundly, or the simplest that ties with it. It was then set between two perfect crystals at r²SCAN's lattice, which were held at the offset of that bicrystal's grains, and r²SCAN relaxed the 19 Å between them again, in a slab with about 7 Å or more of each. At 1.0 guests per nm², a learned potential proposed the guest's sites, r²SCAN relaxed 7 of them, and the lowest sound one was taken. Each denser cell starts from that site in a smaller repeat, with no new search, so it needn't be the lowest form at its coverage, and whether it would form wasn't calculated. Every cell was relaxed as a bicrystal with guests at one of its two boundaries, whose grains could part and slide, and then between perfect crystals as the clean one was. The guests are an ordered array, and not a random one. The dilute guest had no moment over 0.1 μB, so no cell has spin.", "tests": "On 15 ordered grain boundaries in 11 conductors, 25 Å of each crystal in the slab changed the resistance by at most 0.5%. Relaxing a region about 10 Å thicker around each of those boundaries changed its resistance by at most 2%. As a second code, SIESTA with TBtrans repeated 200 of our smaller ordered boundaries in PBEsol, on the same structures and by the same formula. Of those, 95 had a guest, and 183 were drawn at random. It gave no result on 2 more. Our DFT code's whole resistance differed from SIESTA's by a median 1.3%, and by at most 20%. In seven null tests, in which the guest was the host's own atom in a shaken supercell, the resistance came within 1.5% of the clean boundary's, and our margin for a real change is twice that. Without the refined run, what the guests add in the main method moved by a median 0.2% of the clean boundary's resistance, and by at most 3%, in 51 cells of 19 cases. A null test at copper's coherent twin was then 3.6% off, so without that run the margin is 7% at a boundary that reflects under a tenth.", "lab_check": "We found no usable measurement of what a known amount of an impurity adds to a boundary's resistance. On elemental metals' clean boundaries this method missed its lab check, as in earlier studies, since real polycrystals resisted up to several times as much.", "the_dilute_site": {"about": "In r²SCAN, PBEsol and RPBE, on r²SCAN's structures, scaled to each method's lattice, at a fixed length and at 0 K. A negative energy favours the boundary over the guest's lowest such site in the bulk. In 20 tests, twice the area moved such an energy by about 0.04 eV on average (3 to 6% of the mean size), and by 0.2 eV at most. The lab check above isn't of these energies.", "sort": "in place of Al", "distance_from_the_boundary's_plane_A": 1.36}, "by_coverage": [{"guests_per_nm2": 1.0, "guests'_spacing_along_their_rows_and_between_those_A": [9.4, 10.6], "doubts": ["Some of these results are doubtful; see the notes after them."], "results": {"r²SCAN": {"specific_resistance_fOhm_m2": 1.16, "conductance_per_fOhm_m2": 0.5282, "perfect_crystal's_ballistic_conductance_per_fOhm_m2": 1.37, "percent_of_channels_reflected": 61.4, "program's_estimate_of_the_k_sum's_error_in_the_conductance_percent": 0.9}, "PBEsol": {"specific_resistance_fOhm_m2": 1.11, "conductance_per_fOhm_m2": 0.5432, "perfect_crystal's_ballistic_conductance_per_fOhm_m2": 1.37, "percent_of_channels_reflected": 60.3, "program's_estimate_of_the_k_sum's_error_in_the_conductance_percent": 0.9}, "LAK": {"specific_resistance_fOhm_m2": 1.22, "conductance_per_fOhm_m2": 0.5114, "perfect_crystal's_ballistic_conductance_per_fOhm_m2": 1.36, "percent_of_channels_reflected": 62.5, "program's_estimate_of_the_k_sum's_error_in_the_conductance_percent": 0.8}}, "clean_boundary's_specific_resistance_fOhm_m2": {"r²SCAN": 1.12, "PBEsol": 1.07, "LAK": 1.18}, "added_resistance_fOhm_m2": {"r²SCAN": 0.04, "PBEsol": 0.04, "LAK": 0.04}, "added_as_percent_of_the_clean": {"r²SCAN": 4, "PBEsol": 4, "LAK": 4}, "agreement": "All 3 methods with a value have it raise the resistance, by 4%.", "in_r²SCAN": {"guest's_neighbours_within_1.25_times_its_shortest_bonds_A": {"Ru": [2.49, 2.51, 2.54, 2.55, 2.56, 2.62, 2.7], "Al": [2.58, 2.8, 2.85, 2.92, 2.99]}, "widening_over_the_clean_boundary_A": -0.05, "grains'_slide_from_the_start_A": 0.12, "largest_change_in_a_distance_under_3.5_A_from_the_start_A": 0.12, "guest's_Bader_charge_e": -0.13}, "notes_on_the_results": {"doubts": ["In r²SCAN and PBEsol and LAK this cell or the clean one lacks the second, refined self-consistent run, so their difference is less sure."]}}, {"guests_per_nm2": 3.0, "guests'_spacing_along_their_rows_and_between_those_A": [5.2, 6.5], "doubts": ["Some of these results are doubtful; see the notes after them."], "results": {"r²SCAN": {"specific_resistance_fOhm_m2": 1.33, "conductance_per_fOhm_m2": 0.4858, "perfect_crystal's_ballistic_conductance_per_fOhm_m2": 1.37, "percent_of_channels_reflected": 64.5, "program's_estimate_of_the_k_sum's_error_in_the_conductance_percent": 0.8}, "PBEsol": {"specific_resistance_fOhm_m2": 1.25, "conductance_per_fOhm_m2": 0.5043, "perfect_crystal's_ballistic_conductance_per_fOhm_m2": 1.37, "percent_of_channels_reflected": 63.2, "program's_estimate_of_the_k_sum's_error_in_the_conductance_percent": 0.8}, "LAK": {"specific_resistance_fOhm_m2": 1.42, "conductance_per_fOhm_m2": 0.4645, "perfect_crystal's_ballistic_conductance_per_fOhm_m2": 1.36, "percent_of_channels_reflected": 66.0, "program's_estimate_of_the_k_sum's_error_in_the_conductance_percent": 0.8}}, "clean_boundary's_specific_resistance_fOhm_m2": {"r²SCAN": 1.12, "PBEsol": 1.07, "LAK": 1.18}, "added_resistance_fOhm_m2": {"r²SCAN": 0.21, "PBEsol": 0.18, "LAK": 0.24}, "added_as_percent_of_the_clean": {"r²SCAN": 19, "PBEsol": 17, "LAK": 20}, "agreement": "All 3 methods with a value have it raise the resistance, by 17% to 20%.", "in_r²SCAN": {"guest's_neighbours_within_1.25_times_its_shortest_bonds_A": {"Ru": [2.49, 2.53, 2.58, 2.59, 2.59, 2.67, 2.75], "Al": [2.53, 2.68, 2.74, 2.96, 2.98]}, "widening_over_the_clean_boundary_A": -0.12, "grains'_slide_from_the_start_A": 0.16, "largest_change_in_a_distance_under_3.5_A_from_the_start_A": 0.2, "guest's_Bader_charge_e": -0.22}, "notes_on_the_results": {"doubts": ["In r²SCAN and PBEsol and LAK this cell or the clean one lacks the second, refined self-consistent run, so their difference is less sure."]}}], "the_boundary": {"about": "In r²SCAN, for the clean boundary in the periodic bicrystal. A bond joins unlike atoms within 3.23 Å. An atom is disturbed if its neighbours lie, as a root mean square, over a tenth of the shortest bond from their places in either grain.", "lattice_constants_A": [2.983, 2.983, 2.983], "energy_J_m2": 1.542, "excess_volume_A3_per_A2": 0.24, "repeat's_area_A2": 33.3, "the_boundary's_plane_is": "no mirror or glide plane", "disturbed_atoms_per_nm2": 36.0, "net_bonds_missing_per_nm2": 9.0, "shortest_distances_A": {"bicrystal": {"Al–Al": 2.7, "Al–Ru": 2.43, "Ru–Ru": 2.59}, "bulk": {"Al–Al": 2.98, "Al–Ru": 2.58, "Ru–Ru": 2.98}}}, "structure_at_3.0_guests_per_nm2": {"guest's_place_among_the_atoms_between_counted_from_0": 19, "repeat_in_the_plane_A": [[5.1668, 0.0, 0.0], [1.7223, 6.4441, 0.0]], "lower_crystal": {"fills_the_heights_below_A": 3.227, "vectors_A": [[-5.1668, 0.0, 0.0], [-1.7223, -6.4441, 0.0], [1.7223, 2.3015, 0.7972]], "atoms_A": [["Ru", 3.499, 5.876, 3.626], ["Al", 4.36, 6.336, 6.017]]}, "atoms_between_A": [["Al", 6.074, 5.878, 3.629], ["Ru", 3.495, 5.879, 3.629], ["Al", 0.926, 1.742, 4.435], ["Ru", 3.502, 1.736, 4.437], ["Al", 2.611, 4.029, 5.211], ["Ru", 5.195, 4.031, 5.207], ["Al", 4.369, 6.351, 6.03], ["Ru", 1.776, 6.353, 6.014], ["Ru", 1.784, 2.193, 6.854], ["Al", 4.371, 2.185, 6.852], ["Al", 6.061, 4.505, 7.522], ["Ru", 3.491, 4.491, 7.582], ["Al", 0.932, 0.336, 8.396], ["Ru", 3.541, 0.361, 8.508], ["Al", 2.766, 2.695, 9.229], ["Ru", 5.339, 2.655, 9.275], ["Al", 4.189, 4.896, 9.894], ["Ru", 1.605, 4.927, 9.92], ["Ru", 1.915, 0.948, 10.75], ["Ni", 4.498, 0.922, 10.845], ["Al", 5.893, 2.995, 11.968], ["Al", 2.609, 5.517, 12.012], ["Ru", 3.308, 3.093, 12.048], ["Ru", 5.173, 5.43, 12.087], ["Ru", 1.631, 0.973, 13.35], ["Al", 4.186, 1.037, 13.358], ["Ru", 1.484, 5.047, 14.127], ["Al", 4.02, 5.024, 14.261], ["Ru", 5.104, 2.782, 14.822], ["Al", 2.517, 2.783, 14.87], ["Ru", 3.302, 0.461, 15.698], ["Al", 0.698, 0.447, 15.75], ["Ru", 3.268, 4.578, 16.547], ["Al", 5.848, 4.6, 16.547], ["Al", 4.172, 2.29, 17.27], ["Ru", 1.575, 2.3, 17.281], ["Al", 2.424, 0.004, 18.097], ["Ru", 6.723, 6.439, 18.122], ["Al", 2.405, 4.124, 18.921], ["Ru", 4.99, 4.134, 18.91], ["Al", 0.712, 1.84, 19.687], ["Ru", 3.292, 1.833, 19.691], ["Al", 5.864, 5.973, 20.502], ["Ru", 3.283, 5.976, 20.495], ["Al", 4.142, 3.672, 21.295], ["Ru", 1.562, 3.67, 21.301]], "upper_crystal": {"fills_the_heights_above_A": 21.692, "vectors_A": [[5.1668, 0.0, 0.0], [1.7223, 6.4441, 0.0], [-1.7223, -2.3015, 0.7972]], "atoms_A": [["Ru", 5.008, -0.011, 18.104], ["Al", 4.147, -0.472, 20.496]]}}, "run_times": ["r²SCAN relaxation between two leads, in our DFT code (82 atoms): 14 s on one H200.", "r²SCAN relaxation of a bicrystal and its third vector, in our DFT code, 2 runs (180 atoms): 138 to 312 s each on 32 vCPUs (AMD EPYC, Intel Xeon).", "r²SCAN relaxation between two leads, in our DFT code (246 atoms): 665 s on 32 vCPUs (Intel Xeon).", "r²SCAN transmission in our DFT code (366 atoms): 506 s on one H100.", "PBEsol transmission in our DFT code (366 atoms): 384 s on one H100.", "LAK transmission in our DFT code (366 atoms): 561 s on one H100.", "r²SCAN transmission in our DFT code, 2 runs (122 atoms): 1,115 to 1,826 s each on 32 vCPUs (Intel Xeon).", "PBEsol transmission in our DFT code, 2 runs (122 atoms): 525 to 707 s each on 32 vCPUs (AMD EPYC).", "LAK transmission in our DFT code, 2 runs (122 atoms): 731 to 1,176 s each on 32 vCPUs (AMD EPYC, Intel Xeon).", "r²SCAN relaxation of a bicrystal and its third vector, in our DFT code, 2 runs (60 atoms): 66 to 92 s each on 16 vCPUs (AMD EPYC, Intel Xeon).", "r²SCAN relaxation between two leads, in our DFT code (82 atoms): 12 s on one H100."]}